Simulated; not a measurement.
{"formula": "ZnMnF4", "space_group": "Cc", "property": "magnetocrystalline anisotropy and orbital moments", "method": {"name": "r²SCAN with spin–orbit coupling, in the projected form, by second variation, without the spins' canting", "program": "dft", "known_error": "On insulators with first-row d³ or high-spin d⁵ ions in our tests, it missed the measured anisotropy by up to 0.35 meV per magnetic atom. On eight of those in the DFT code, second variation missed by up to 0.13 meV, which was half of that crystal's measured value, and gave the wrong sign for one with a tiny anisotropy. r²SCAN has no unique form for spins that can tilt. On 60 random magnets with small cells, in the DFT code but with older PAW data and coarser k-meshes, the spin–orbit part in its multicollinear form, which we trust less, differed from the projected form's by a median of 21%, and had the other sign for 6."}, "notes": ["These values belong to the calculated collinear order, which may well not be the real one, and another order would have others.", "Spin–orbit coupling is added to the collinear state by second variation. In r²SCAN the spin moments within atomic spheres are Mn ±4.22 μB. This calculation leaves out the U, so its moments and gap differ from the ground state's. Without spin–orbit coupling, and on a rough k-mesh, the gap is about 2.7 eV.", "The anisotropy is for 0 K, and includes the dipolar energy.", "The remaining notes are on the crystal's structure and ground state.", "In our tests on five chlorides and bromides, the gap in r²SCAN with a U was up to 1.5 eV too narrow. We have tested no fluoride, whose gap may be several eV too narrow.", "r²SCAN+U can choose the wrong magnetic order, or give one to a crystal that really has none."], "caution": "Some of these results are doubtful; see the notes after them.", "structure": {"cell": {"a": 11.104, "b": 5.285, "c": 5.126, "beta": 112.26}, "sites": [["Zn", "4a", 0, 0.2049, 0], ["Mn", "4a", 0.2447, 0.2375, 0.7686], ["F", "4a", 0.12, 0.0572, 0.3917], ["F", "4a", 0.1421, 0.4306, 0.9992], ["F", "4a", 0.3678, 0.0923, 0.5631], ["F", "4a", 0.3992, 0.405, 0.0909]], "relaxed_in": "r²SCAN+U (U = 1.7 eV on Mn)", "starting_structure": "a calculated one from the Materials Project"}, "values": {"anisotropy_constant_MJ_per_m3": 0.098, "anisotropy_energy_meV_per_magnetic_atom": 0.042, "easy_axis": "[1 0 0.88]", "hard_axis": "b", "direction_is_clear_of_the_known_error": false}, "ground_state": {"method": "r²SCAN+U", "program": "dft", "energy_above_hull_meV_per_atom": 49, "magnetic_order": "antiferromagnetic"}, "notes_on_the_results": {"notes": ["In the calculated order, spins are opposed in all of the Mn–Mn pairs at 3.59 Å and in all at 3.78 Å. The real crystal's pattern can be another.", "The easiest direction comes out as [1 0 0.88]. Spins along [−0.01 0 1] cost 0.042 meV per magnetic atom more, and along b, the hardest, 0.052. The barrier between the first two is K = 0.098 MJ/m³. K is less than semilocal functionals usually miss by in an insulator, so which direction is easier isn't settled.", "In meV per magnetic atom, the energy along [−0.01 0 1] less that along [1 0 0.88] is made of +0.0028 from spin–orbit coupling in second variation and +0.0396 from the dipolar fields between the atoms (without a sample's shape). Half the change in each element's spin–orbit energy is Zn +0.0000, Mn +0.0033, F −0.0004. That splits what two elements cause together equally between them, and would add up to the first part if second order were exact.", "Orbital moments projected on orthogonalised (Löwdin) atomic orbitals are all under 0.002 μB.", "The dipolar part is summed over the spin density of the run without spin–orbit coupling. It leaves out each atom's field on itself, taking an atom to be all the points that lie nearest to it. With touching spheres as the atoms, it would be +0.0387 meV per magnetic atom, in place of +0.0396.", "In its projected form, r²SCAN sees the spin density only along the direction that is being tested, so a tilt of the spins away from that direction has no exchange field. Symmetry lets the spins cant when they lie along some of these directions. The projected form leaves out the energy of that canting, which can exceed the whole anisotropy, and reverse its sign. Second variation in the multicollinear form, which includes canting but can also give an ion a false anisotropy, above all one of spin ½, would make the whole energy along [−0.01 0 1] less that along [1 0 0.88] +0.045 meV per magnetic atom, in place of +0.042.", "The finest k-mesh has 576 points, with a smearing of 0.05 eV. The directions are compared by their free energies at that smearing. The PAW data and the cutoff, of 627 eV, are the defaults of the DFT code.", "The remaining notes are on the crystal's structure and ground state.", "The crystal's relaxation began in space group P1 with 12 atoms in the primitive cell, and ended within 0.03 Å of the higher symmetry of space group Cc.", "Another structure of this formula, one from Alexandria in space group P2_1/c, lies 46 meV per atom below the crystal."]}, "run_times": {"this_property": ["r²SCAN single point (12 atoms, 72 k-points, spin-polarised): 30 s on 4 vCPUs (Intel Xeon).", "NumPy and SciPy, dipolar sum over the spin density: 10 s on 4 vCPUs (Intel Xeon).", "r²SCAN single point with force-theorem magnetic anisotropy, continued from the converged state, 2 runs (12 atoms, 72 k-points, 576-point k-mesh for the non-self-consistent bands, spin-polarised): 5.0 to 5.1 min each on 4 vCPUs (Intel Xeon).", "Together these used 43 vCPU-minutes."]}}